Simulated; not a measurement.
{"formula": "Zr4Mo2Ga3C3", "space_group": "C2/c", "property": "Bader charges", "method": {"name": "r²SCAN, with Bader's analysis of the density", "program": "our DFT code", "known_error": "In our tests on over 100 crystals, our DFT code's and VASP's mean charges of an element differed by 0.01 e in the median, and by about 0.3 e at most, in perchlorates, where our DFT code's match a calculation with all the electrons."}, "notes": ["A Bader charge is not an oxidation state: in a salt it's usually smaller, and in an alloy it also counts how the atoms share the space.", "Our own script averages the atoms' charges, and gives any maximum of the density on a bond between two like atoms of a non-metal or metalloid to those atoms.", "Electrons between the atoms, as in an electride, count as an atom's unless the density has a maximum there."], "values": {"mean_charges_e": {"Zr": 1.65, "Mo": 0.75, "Ga": -0.83, "C": -1.88}, "mean_basin_volumes_Å3": {"Zr": 13.5, "Mo": 15.1, "Ga": 20.8, "C": 12.2}}, "structure": {"cell": {"a": 9.674, "b": 5.6, "c": 13.935, "beta": 103.47}, "sites": [["Zr", "8f", 0.1158, 0.0798, 0.0976], ["Zr", "8f", 0.2155, 0.0862, 0.4024], ["Mo", "8f", 0.0608, 0.4135, 0.9209], ["Ga", "4e", 0, 0.8589, 0.25], ["Ga", "8f", 0.1385, 0.4469, 0.2487], ["C", "4c", 0.25, 0.25, 0], ["C", "8f", 0.0818, 0.2544, 0.5001]], "relaxed_in": "r²SCAN", "starting_structure": "a calculated one from the Open Quantum Materials Database"}, "ground_state": {"method": "r²SCAN", "program": "our DFT code", "energy_above_hull_meV_per_atom": 26, "magnetic_order": "none"}, "run_times": {"this_property": ["Our DFT code, r²SCAN single point with Bader charges (24 atoms, 243 k-points): 36 s on 16 vCPUs (Intel Xeon)."]}}